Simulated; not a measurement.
{"formula": "Pt3Ag2", "space_group": "P-3m1", "property": "orbital make-up of the electronic states", "method": {"name": "r²SCAN, with Löwdin's projections of the states", "program": "our DFT code", "known_error": "In our tests on 61 crystals, our DFT code and VASP agreed within 0.05 eV on a centre and 1 point on a share nine times in ten, but another choice of orbitals often changes a share by 10 to 60% of itself, and typically moves a centre by 0.1 eV, or by 0.3 for an early metal's d and 0.7 for a metal's p."}, "notes": ["Our DFT code projects the states on free atoms' orbitals, made orthogonal by Löwdin's method, and our own script averages over energy, so counts and shares are approximate.", "A shell's centre is the mean energy of the middle 80% of its filled states, over all its element's atoms, and its marks are the means around their 10% and 90% points. Its count includes its share of the bonds, so a formally empty shell has one too.", "Energies are from the Fermi level, and states are counted down to −12 eV. A shell may have gaps between its marks, so its centre is a mean and needn't be a level. Weight in a distant band can pull a mark far out, and the centre too.", "Densities of states are of both spins, and are converged to about 5%, except beside narrow peaks and in dips. Those at the Fermi level are averaged over about 0.1 eV, so beside a steep edge they take in its tail.", "The rest of the states lies in shells that aren't named, such as most elements' outer s, or in no orbital, as between the atoms. Most metals' empty p shells aren't projected on, so their neighbours' counts and shares take in part of that weight.", "These states are calculated without spin–orbit coupling, which would split Pt 5d."], "caution": "The crystal's structure or ground state is in some doubt; see the notes after the results.", "structure": {"cell": {"a": 2.766, "c": 12}, "sites": [["Pt", "1a", 0, 0, 0], ["Pt", "2d", "1/3", "2/3", 0.3996], ["Ag", "2d", "1/3", "2/3", 0.7998]], "relaxed_in": "r²SCAN", "starting_structure": "a calculated one from the Alexandria database"}, "values": {"filled_shells": {"Pt 5d": {"electrons_per_atom": 9.0, "centre_eV": -2.86, "lower_mark_eV": -5.5, "upper_mark_eV": -0.6}, "Ag 4d": {"electrons_per_atom": 9.8, "centre_eV": -4.43, "lower_mark_eV": -6.0, "upper_mark_eV": -2.4}}, "states_at_the_fermi_level_per_eV_per_atom": 0.68, "mean_states_per_eV_per_atom_in_ranges_from_the_fermi_level": {"−1.5 to 0 eV": 1.18, "−0.3 to 0 eV": 1.04, "0 to 0.3 eV": 0.5, "0 to 1.5 eV": 0.36}, "shares_at_the_fermi_level_percent": {"Pt 5d": 81, "Ag 4d": 5, "the rest": 14}, "states_at_the_fermi_level_per_eV_per_atom_of_its_element": {"Pt 5d": 0.91, "Ag 4d": 0.091}}, "ground_state": {"method": "r²SCAN", "program": "our DFT code", "energy_above_hull_meV_per_atom": 29, "magnetic_order": "none"}, "notes_on_the_results": {"notes": ["Within 1.5 eV of the Fermi level the density of states, per eV and atom and averaged over about 0.1 eV, is highest (1.59) at −1.15 eV. Within 1.5 eV of the Fermi level it is lowest (0.29) at +0.95 eV.", "The remaining notes are on the crystal's structure and ground state.", "Another structure of this formula, one from Alexandria in space group R-3m, lies 7 meV per atom below the crystal."]}, "run_times": {"this_property": ["Our DFT code, r²SCAN single point with density of states (5 atoms, 675 k-points, 4,374-point k-mesh for the density of states): 40 s on 4 vCPUs (Intel Xeon)."]}}